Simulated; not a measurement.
{"fragment": "N2H4", "formula": "H4N2", "covered_by": "CH2CHCH2*, 2 in the cell, or 1.8 a nm²", "face": "Ir(211)", "about": "Part of a network of reactions for the thermal atomic layer deposition of Ir on itself. The slab was cut from the crystal at rev-vdW-DF2's lattice (a = 3.859 Å), and is 8.5 Å thick, with its lowest 50% of atoms held. It has (111) terraces three atoms wide, between (100) steps. In rev-vdW-DF2's tests of this slab with Cl, CO and an adatom, a finer k-mesh than the energies' moved an energy of adsorption by up to 0.008 eV (0.4%), a wider cell (where the site was the same) by 0.009 eV (0.5%), and more held layers by 0.02 eV (1.2%), where the percentages are of those energies' mean size.", "method": "Plane-wave PAW DFT in our DFT code. rev-vdW-DF2 made the structures and vibrations, from starts that learned potentials proposed, and r²SCAN+rVV10, optB88-vdW and RPBE are single points on those structures. optB88-vdW is close kin to rev-vdW-DF2, so their agreement shows little. RPBE has no dispersion, so it binds large fragments too weakly, to the slab and to each other. A star marks what is adsorbed. Energies are electronic, with no zero-point energy unless they say so. PET-MAD ran with D3 dispersion. The slab is Ir72, with its lowest 36 atoms held, in a cell of 1.09 nm² by 25 Å, with a dipole correction. Its k-mesh is 2×2 shifted for structures and 3×3 shifted for energies, which are extrapolated from a Gaussian smearing of 0.2 eV. Each energy had a search for lower electronic states. rev-vdW-DF2's also tested for a magnet, and the other methods have spin only where it found one. In a bond or a structure the slab's atoms are marked (s) and the layer's (l), and z is from the slab's highest atom under the layer alone. Atoms count as bonded within 1.22 times the sum of their covalent radii plus 0.1 Å, and hollows of different stacking aren't told apart. Wavenumbers are with the slab held still, so by the reduced mass the stretch of a bond to one of its atoms is too low, by up to about half where that atom is much the lighter. The layer is held still too, so the stretch of a heavy atom's bond to one of its light atoms can be several times too low. The layer's copies are spectators, and whatever the equation names is added to them. Every structure has that same count, which stay whole on the slab but are arranged anew, and its energy is taken against the layer alone, as its own search arranged it, which needn't be the lowest way. What is added can squeeze the spectators into the rest of a small cell, which can cost more than on a wide face at this coverage. Only a metal atom that is added, bare or in a complex, may bond to spectators, and not if one of its ligands is their like. Any other bond to one counts as another species, and so as another step. Whether such a layer would form, or last at a process's temperature, isn't tested here.", "the_layer_alone_in_rev-vdW-DF2": {"copies_by_their_bonds": {"C to 1 Ir (×2); C to 2 Ir": 2}}, "known_errors": ["Against 9 binding energies of H, O and small molecules on Ru, Rh and Ir, derived from measurements, the mean absolute error was 0.33 eV (29% of the mean size) in rev-vdW-DF2, 0.49 (43%) in r²SCAN+rVV10, 0.33 (29%) in optB88-vdW and 0.29 (25%) in RPBE. In rev-vdW-DF2, all of them were too strong. RPBE's error is mostly that of NH₃ and two alkanes, which it binds too weakly or not at all. In rev-vdW-DF2, 7 differences between them of over 0.2 eV (0.61 on average) were 25% off, and 100% had the right sign. So rev-vdW-DF2 missed our pass mark (0.2 eV and 25%, with differences under 50% off and 85% right in sign). Trends between faces are barely tested. No measured case had a halogen, a precursor or a large ligand, or was on Mo or a compound.", "That check is of clean faces. Among spectators only two values were checked, water's binding among O on Ru and CO's barrier to burning among O on Rh (with 0.44 of a layer, against the measured 0.5), and the mean absolute error was 0.18 eV (20% of the mean size) in rev-vdW-DF2, 0.33 (37%) in r²SCAN+rVV10, 0.18 (21%) in optB88-vdW and 0.27 (30%) in RPBE. These are too few for a pass.", "A lower arrangement may exist. A fragment that is no step's reactant has seldom had such a start.", "Of 161 random states and tops on covered faces, a search twice as long from another seed found one lower by over 0.1 eV for 29 (18%), by 1.12 eV at most, and only a higher one for 25. It found one for 1 of the 2 that had none.", "In 14 random cases with no spin in the narrower cells, VASP's r²SCAN+rVV10 gave the saddles' heights over their two ends within 0.008 eV of this program's on average (1.0% of their mean size), and 0.04 eV at worst."], "search": "The learned potential PET-MAD relaxed 68 starts, and then 32 changes to the lowest. Another learned potential relaxed the lowest again. DFT relaxed 5 of the proposed structures.", "reaction": "N2H4(g) → N2H4*", "its_energy_eV": {"covered": {"rev-vdW-DF2": -1.58, "r²SCAN+rVV10": -1.8, "optB88-vdW": -1.53, "RPBE": -0.6, "range": "1.20 eV, 87% of their mean size (0.27 eV without RPBE)", "signs": "agree"}, "clean": {"rev-vdW-DF2": -2.08, "r²SCAN+rVV10": -2.34, "optB88-vdW": -2.02, "RPBE": -1.23}}, "rise_from_the_clean_face_eV": {"rev-vdW-DF2": 0.5, "r²SCAN+rVV10": 0.54, "optB88-vdW": 0.49, "RPBE": 0.63, "range": "0.14 eV, 26% of their mean size (0.05 eV without RPBE)", "signs": "agree"}, "in_rev-vdW-DF2": {"bonded": "N to 1 Ir (×2)", "bonded_on_the_clean_face": "N to 1 Ir (×2)", "bonds_to_the_slab_Å": {"N1–Ir(s)": [2.16], "N4–Ir(s)": [2.17]}, "own_bonds_Å": {"N1–H2": 1.03, "N1–H3": 1.03, "N1–N4": 1.47, "N4–H5": 1.03, "N4–H6": 1.05}, "bader_charge_e": 0.25, "bader_charges_e": {"N1": -0.66, "H2": 0.4, "H3": 0.4, "N4": -0.67, "H5": 0.37, "H6": 0.42}, "work_function_eV": {"the_layer_alone": 4.35, "with_it": 3.46}, "wavenumbers_cm-1": "63 159 187 326 404 558 594 862 1048 1085 1159 1322 1527 1544 3028 3268 3282 3400", "to_the_nearest_spectators_Å": ["H5–H(l) 2.29", "N1–H(l) 2.72"], "structure_Å": "N1 0.00 0.00 1.82; H2 -0.39 -0.56 2.59; H3 0.96 0.31 2.05; N4 -0.88 1.15 1.60; H5 -1.23 1.53 2.49; H6 -0.31 1.88 1.11; Ir(s) -0.10 -1.12 -0.03; Ir(s) -2.21 0.60 -0.02; H(l) -3.51 1.69 2.59; H(l) 1.70 -1.99 2.57"}, "run_times": ["a search for a fragment's layers with the learned potential PET-MAD (136 atoms): 4,141 s on 16 vCPUs (AMD EPYC).", "anneals by molecular dynamics, and relaxations with a learned potential, and not DFT (88 atoms): 62 s on one shared H100.", "relaxations with a learned potential, and not DFT, 2 runs (88 to 94 atoms): 2 s each on one shared H100.", "rev-vdW-DF2 relaxation of a slab in our DFT code, 9 runs (88 to 94 atoms): 135 to 971 s each on 16 vCPUs (AMD EPYC, Intel Xeon).", "rev-vdW-DF2 single point on a slab in our DFT code, with a search for lower electronic states, 4 runs (88 to 94 atoms): 65 to 674 s each on 16 vCPUs (AMD EPYC, Intel Xeon).", "a search for a fragment's poses with the learned potential PET-MAD (78 atoms): 273 s on 16 vCPUs (Intel Xeon).", "a search for a fragment's poses among spectators with the learned potential PET-MAD (94 atoms): 541 s on 16 vCPUs (AMD EPYC).", "r²SCAN+rVV10 single point on a slab in our DFT code, with a search for lower electronic states, 2 runs (88 to 94 atoms): 191 to 243 s each on 16 vCPUs (AMD EPYC).", "optB88-vdW single point on a slab in our DFT code, with a search for lower electronic states, 2 runs (88 to 94 atoms): 59 to 123 s each on 16 vCPUs (AMD EPYC, Intel Xeon).", "RPBE single point on a slab in our DFT code, with a search for lower electronic states, 2 runs (88 to 94 atoms): 40 to 82 s each on 16 vCPUs (AMD EPYC).", "rev-vdW-DF2 force constants of an adsorbate by finite differences in our DFT code (94 atoms): 586 s on 16 vCPUs (AMD EPYC)."]}